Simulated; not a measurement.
{"formula": "CsK2Sn2Cl7", "space_group": "Imm2", "property": "effective masses", "method": {"name": "r²SCAN+rVV10 without spin–orbit coupling or phonons, as the bare bands' conductivity masses, averaged over each edge's carriers at 300 K", "program": "The DFT code and BoltzTraP2 26.3.1", "known_error": "In our tests against HSE06 with spin–orbit coupling, r²SCAN's mean masses were 8% off for the electrons of 12 semiconductors and 13% off for the holes of nine, which were mostly too light."}, "notes": ["A carrier's mass is the harmonic mean over directions.", "The distance to the next band is the least at one k-point, among the states within 0.1 eV of the edge.", "Spin–orbit coupling on its heavy atoms can change the masses markedly.", "Values are capped at 50 mₑ. A heavier mass is only rough, and the interpolation's noise can make it far too light.", "Coordinates of k are in the reciprocal axes of the conventional cell.", "The remaining notes are on the crystal's structure and ground state.", "The gap of a halide in r²SCAN+rVV10 is typically 25 to 35% too narrow, by our tests.", "With spin–orbit coupling a gap in r²SCAN+rVV10 is usually too narrow, so it needn't be nearer the real one than the gap without."], "caution": "The crystal's structure or ground state is in some doubt; see the notes after the results.", "structure": {"cell": {"a": 5.756, "b": 22.451, "c": 6.068}, "sites": [["Cs", "2a", 0, 0, 0], ["K", "4d", 0, 0.2631, 0.5752], ["Sn", "4d", 0, 0.3821, 1.0099], ["Cl", "2b", 0, 0.5, 0.9323], ["Cl", "4d", 0, 0.1167, 0.5278], ["Cl", "4d", 0, 0.2559, 1.0813], ["Cl", "4d", 0, 0.3991, 0.4189]], "relaxed_in": "r²SCAN+rVV10", "starting_structure": "a calculated one from the Alexandria database"}, "values": {"electron_mass_mₑ": 0.55, "electron_masses_by_direction_mₑ": {"along a": 0.21, "along c": 1.6, "along b": "over 50"}, "electron_density_of_states_mass_mₑ": 1.6, "effective_density_of_conduction_states_at_300_K_per_cm3": 5.1e+19, "conduction_bottom_at": "zone-boundary point k = (0.5, 0.5, 0.5)", "distance_to_the_next_conduction_band_eV": 0.28, "hole_mass_mₑ": 0.66, "hole_masses_by_direction_mₑ": {"along a": 0.29, "along c": 0.98, "along b": "over 50"}, "hole_density_of_states_mass_mₑ": 1.5, "effective_density_of_valence_states_at_300_K_per_cm3": 4.8e+19, "valence_top_at": "zone-boundary point k = (0.5, 0.5, 0.5)", "distance_to_the_next_valence_band_eV": 0.53}, "ground_state": {"method": "r²SCAN+rVV10", "program": "dft", "energy_above_hull_meV_per_atom": 50, "magnetic_order": "none"}, "notes_on_the_results": {"notes": ["Electrons, whose edge lies at the zone-boundary point k = (0.5, 0.5, 0.5): 0.21 mₑ along a, 1.65 along c and 130 along b, with a harmonic mean of 0.55. Their density-of-states mass, with all bands and valleys, is 1.60 mₑ. At the edge's own wavevector, the next band lies 0.32 eV higher. Among the states within 0.1 eV of the edge, that vertical distance falls to about 0.28 eV.", "Holes, whose edge lies at the zone-boundary point k = (0.5, 0.5, 0.5): 0.29 mₑ along a, 0.98 along c and over 71000 along b, with a harmonic mean of 0.66. Their density-of-states mass, with all bands and valleys, is 1.54 mₑ. At the edge's own wavevector, the next band lies 0.53 eV lower. Among the states within 0.1 eV of the edge, that vertical distance is no smaller.", "The remaining notes are on the crystal's structure and ground state.", "The crystal's relaxation moved far from the starting structure."]}, "run_times": {"this_property": ["r²SCAN+rVV10 single point with band energies, 6 runs (12 atoms, 25 k-points): from 9 s (bands at 32 k-points) to 33 s (bands at 320 k-points) on 16 vCPUs (Intel Xeon), summing to 2.4 min.", "r²SCAN+rVV10 single point with band energies (12 atoms, 25 k-points, bands at 1 k-point): 14 s on 4 vCPUs (Intel Xeon).", "BoltzTraP2, band interpolation and Boltzmann transport (12 atoms, 4 bands, 642 irreducible k-points): 11 s on 4 vCPUs (Intel Xeon).", "Together these used 40 vCPU-minutes."]}}